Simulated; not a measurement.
{"formula": "La3Ag4In4", "space_group": "Immm", "property": "Bader charges", "method": {"name": "r²SCAN, with Bader's analysis of the density", "program": "our DFT code", "known_error": "In our tests on over 100 crystals, our DFT code's and VASP's mean charges of an element differed by 0.01 e in the median, and by about 0.3 e at most, in perchlorates, where our DFT code's match a calculation with all the electrons."}, "notes": ["Sites are numbered by element in the order of the structure's list, and are given only where an element's atoms differ by 0.05 e or more.", "A Bader charge is not an oxidation state: in a salt it's usually smaller, and in an alloy it also counts how the atoms share the space.", "Our own script averages the atoms' charges, and gives any maximum of the density on a bond between two like atoms of a non-metal or metalloid to those atoms.", "Electrons between the atoms, as in an electride, count as an atom's unless the density has a maximum there."], "caution": "The crystal's structure or ground state is in some doubt; see the notes after the results.", "values": {"mean_charges_e": {"La": 1.42, "Ag": -0.89, "In": -0.17}, "charges_of_unlike_sites_e": {"La1": 1.49, "La2": 1.39, "Ag1": -0.99, "Ag2": -0.8}, "mean_basin_volumes_Å3": {"La": 25.1, "Ag": 26.0, "In": 24.8}}, "structure": {"cell": {"a": 4.67, "b": 7.562, "c": 15.762}, "sites": [["La", "2a", 0, 0, 0], ["La", "4j", 0.5, 0, 0.3734], ["Ag", "4h", 0, 0.1888, 0.5], ["Ag", "4i", 0, 0, 0.2157], ["In", "8l", 0, 0.303, 0.3302]], "relaxed_in": "r²SCAN", "starting_structure": "a calculated one from the Alexandria database"}, "ground_state": {"method": "r²SCAN", "program": "our DFT code", "energy_above_hull_meV_per_atom": 74, "magnetic_order": "ferromagnetic", "kind_of_order_is_decided_in_this_method": false}, "notes_on_the_results": {"notes": ["The remaining notes are on the crystal's structure and ground state.", "The magnetic order is undecided, since the lowest states are too close to rank with confidence. DFT often gives a metal weak moments that the real one lacks, so this one's may not be real."]}, "run_times": {"this_property": ["Our DFT code, r²SCAN single point with Bader charges (11 atoms, 384 k-points, spin-polarised): 61 s on 16 vCPUs (AMD EPYC)."]}}